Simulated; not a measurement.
{"property": "capture of carriers at a defect's level", "host": "β-Ga₂O₃", "formula": "Ga2O3", "space_group": "C2/m", "defect": "Sr on a site of Ga", "symbol": "Sr_Ga", "level": "(+1/0)", "lies_on": "site 2 of Ga's 2 kinds (6 O at a mean 2.00 Å in the crystal)", "series": ["Capture at the levels of Sr_Ga in β-Ga₂O₃", "Capture at the (+1/0) level of Sr_Ga in β-Ga₂O₃, alone and with a neighbouring defect", "Capture at the (+1/0) level of defects on a site of Ga in β-Ga₂O₃", "Capture at the (+1/0) level of Sr on a cation's site, in several hosts"], "method": "Every value is calculated by DFT, and not measured, in our plane-wave PAW DFT code. Each is under its method's name: the screened hybrid HSE06; DD-r²SCAN, which is r²SCAN with a share of 1/ε∞ = 0.265 of unscreened exact exchange; the middle-range hybrid HISS; or plain r²SCAN, whose gap is too narrow. The cell has 170 sites, on r²SCAN's lattice, with one mean-value k-point and smooth cutoffs centred on 510 eV (HSE06 and HISS) and 540 eV (DD-r²SCAN and r²SCAN). Each charge's start came from a search of many sites, shapes and spins in r²SCAN and HSE06. HSE06 relaxed those starts. To find two states that a downhill path joins, one charge's structure is then given the other charge and relaxed. Each method relaxed both states at those spins, and followed each along the line through the minima, with closed shells kept unpolarised. Lower electronic states were searched for at both minima's structures, and not at the other points. The points take a looser SCF tolerance than the default, which moved a test's energy by under 0.2 meV. Where the carrier leaves its orbital on the defect, the difference of the two curves is extended as a straight line. Levels have Kumagai and Oba's correction (Phys. Rev. B 89, 195205), and count from that method's own band edges. The ions beyond the cell are added, as a second vibration that a point charge displaces, to the relaxation energies, Huang–Rhys factors, light, barriers and cross-sections. Cross-sections follow Alkauskas, Yan and Van de Walle (Phys. Rev. B 90, 075202), on each method's anharmonic curves. All take HSE06's electron–phonon coupling with the bands within 26 meV of the edge, uncorrected for the cell's charge, and a point charge's Sommerfeld factor at HSE06's harmonic mean mass. That analysis is by our own code. There is no spin–orbit coupling, dispersion term, vibrational entropy or narrowing of the gap by vibrations.", "lab_check": {"result": "This kind missed most of the marks that were set before it was compared with measurements. Only its levels passed. The figures are HSE06's, mostly for Si, Ge and GaN, and no gate oxide or silicon nitride was checked.", "levels": "Passed in HSE06 and DD-r²SCAN, and missed in the other two. 55 of 57 were found, and missed by 0.13 eV on average (10% of the gap), and by up to 0.67. DD-r²SCAN's missed by 0.13, HISS's by 0.18 and r²SCAN's by 0.28. Differences within a host missed by 0.14 eV, which is 90% of their mean size, though those over 0.2 eV had the right sign in 93% of pairs. The only three in oxides (Ga₂O₃ and ZnO) were all about 0.4 eV too shallow (34 to 71% of their depth). HSE06's gaps of GaN and AlN are 8% too narrow, and the other hybrids' 5 to 16% too wide. Oxides' gaps may be further off.", "relaxation_energies": "Missed. 20 were too large by 0.17 eV on average (53% of the measured mean), as an offset and not a factor, and the other hybrids' were larger still. In GaN about 0.07 eV of that comes from how the measured ones are defined. Changes within a host were good to 28%, and those over 0.1 eV had the right sign in 96% of pairs. Ten phonon energies were 37% too low, largely as they leave out the ions beyond the cell.", "light": "Missed. All 16 energies were too low, by 0.45 eV on average (17%; DD-r²SCAN's missed by 12% and HISS's by 11%) and by up to 1.3 in ZnO, though changes over 0.2 eV within a host all had the right sign. Ten widths in GaN were within 11% on average, but their order was unreliable.", "cross_sections": "Missed badly. 30 of 44 got a value. The 16 that release under three times their relaxation energy were off by a median factor of 10, and by up to 10⁵. The other 14 were off by a median factor of about 6,000, and by up to 10¹⁰ or more, nearly all too low, as were all 7 at attractive centres.", "barriers": "Missed. The cross-sections' own had a value for only 11, which missed by 0.02 eV on average, or as much as their size. Of the 16 classical barriers on the curves, 8 were under 0.1 eV, and the rest were 0.12 to 2.3 eV. So a high barrier or a small cross-section here doesn't show that the real capture is slow."}, "known_error": "A random sample, of 69 levels of 25 defects, was repeated in HSE06 in a cell about twice as large, at one k-point. In gaps over 2 eV the levels moved by 0.3% of the gap on average, the relaxation energies by 1.5% of their mean and the barriers by 5% of theirs. In narrower gaps those were 1.3%, 7% and 27%, the last mostly in a few cases. Cross-sections typically moved under twofold, but at worst by over 10⁵ (in Ge). By the later, fuller set of those repeats, about one in nine distances between the minima, and one in seven Huang–Rhys factors, moved by 10% or more. Searching 26 crossings in all coordinates changed their barriers by about 20% of their mean, and lowered 5 by over 0.1 eV. In a small cell, VASP's HSE06 repeated 172 sums of the two relaxation energies to 0.3% of their mean in the wider gaps, and to 0.5% in the narrower. In one more it ended in another electronic state, and was 55% higher. A barrier that rests on an extended curve is rough. Searching 47 defects again, with three times the random moves, found a state that was over 0.1 eV lower at 5 of their 154 stable charges (3%), all in oxides.", "definitions": "Q is the mass-weighted distance along the straight line from the higher charge's minimum (x = 0) to the lower's (x = 1). A charge's relaxation energy is its energy at the other's structure above its own minimum. Its phonon energy is from the cell's curvature along Q about that minimum, and its Huang–Rhys factor counts the phonons in its relaxation. A barrier on the curves is the least classical energy at which the two states meet, with the carrier at its band's edge. Tunnelling or a crossing off the line can make a real activation energy far lower, and a repulsive centre's field adds to it. Marcus's is (released − λ)²/4λ, for the mean relaxation energy λ, where the two are within twofold. A capture is inverted if it releases more than the final charge's relaxation energy. Light's energies are vertical ones, between the level and that band's edge. They're given where they lie in the gap and both charges keep the carrier on the defect, and don't show that it glows. A width is at half height, for a Gaussian. It takes one vibration along the line for all those in the cell, and so is narrower than they would give wherever soft and stiff ones both take part. A cross-section is for direct capture by many phonons alone, into one final structure, and is the coefficient over √(3kT/m), with the density-of-states mass. It leaves out capture through excited or hydrogen-like states, other vibrations, Auger capture and light, so a real one can be far larger. The carrier is taken to be in its band, though many oxides trap holes by themselves. A host's atom between the sites, with an empty site beside it, has sometimes just swung aside by about 1 Å, with its bonds whole. A small v is a vacancy.", "notes_with_values_in_HSE06_unless_they_name_another_method": ["In this host HSE06 traps a hole with no defect, about 0.24 eV from its band's edge. So a defect binds one only by as much as its level is deeper than that.", "Some of these results are doubtful; see the notes after them."], "band_gap_eV": {"HSE06": 4.21, "DD-r²SCAN": 5.54, "HISS": 5.39, "r²SCAN": 3.02}, "level_above_valence_band_eV": {"HSE06": 0.64, "DD-r²SCAN": 1.34, "HISS": 1.16, "r²SCAN": -0.01}, "distance_between_the_minima_u½Å": {"HSE06": 2.59, "DD-r²SCAN": 2.87, "HISS": 3.08, "r²SCAN": 2.11}, "longest_move_of_an_atom_Å": {"HSE06": 0.22, "DD-r²SCAN": 0.22, "HISS": 0.25, "r²SCAN": 0.17}, "part_of_each_relaxation_energy_from_ions_beyond_the_cell_eV": 0.3, "states": [{"charge": 1, "net_spin_μB": 2, "structure_in_HSE06": "One Sr lies 0.34 Å from a 6-fold site of Ga, with 7 O at 2.25 to 2.87 Å.", "relaxation_is_a_rough_one_from_an_extended_curve_in": "HSE06 and r²SCAN", "relaxation_energy_eV": {"HSE06": 1.03, "DD-r²SCAN": 1.19, "HISS": 1.28, "r²SCAN": 0.51}, "phonon_energy_meV": {"HSE06": 32, "DD-r²SCAN": 30, "HISS": 29, "r²SCAN": 26}, "Huang_Rhys_factor": {"HSE06": 27.0, "DD-r²SCAN": 34.0, "HISS": 38.0, "r²SCAN": 12.0}}, {"charge": 0, "net_spin_μB": 1, "structure_in_HSE06": "One Sr lies on a 6-fold site of Ga, with 7 O at 2.25 to 2.95 Å.", "relaxation_energy_eV": {"HSE06": 1.29, "DD-r²SCAN": 1.41, "HISS": 1.5, "r²SCAN": 0.74}, "phonon_energy_meV": {"HSE06": 38, "DD-r²SCAN": 36, "HISS": 35, "r²SCAN": 34}, "Huang_Rhys_factor": {"HSE06": 30.0, "DD-r²SCAN": 35.0, "HISS": 38.0, "r²SCAN": 17.0}}], "electron_capture": {"reaction": "Sr_Ga(+1) + e⁻ → Sr_Ga(0)", "centre": "attractive", "energy_released_eV": {"HSE06": 3.56, "DD-r²SCAN": 4.2, "HISS": 4.23, "r²SCAN": 3.03}, "barrier_rests_on_an_extended_curve_in": "HSE06, DD-r²SCAN, HISS and r²SCAN", "Marcus's_barrier_eV": {"HSE06": 1.25, "DD-r²SCAN": 1.62, "HISS": 1.45, "r²SCAN": 2.32}, "emitted_light_eV": {"HSE06": 2.28, "DD-r²SCAN": 2.79, "HISS": 2.73, "r²SCAN": 2.29}, "its_width_at_0_K_eV": {"DD-r²SCAN": 0.58, "HISS": 0.59, "r²SCAN": 0.44}, "absorbed_light_that_frees_the_carrier_eV": {"DD-r²SCAN": 5.39}, "no_cross_section": "No usable electron–phonon coupling was obtained."}, "hole_capture": {"reaction": "Sr_Ga(0) + h⁺ → Sr_Ga(+1)", "centre": "neutral", "energy_released_eV": {"HSE06": 0.64, "DD-r²SCAN": 1.34, "HISS": 1.16, "r²SCAN": -0.01}, "barrier_rests_on_an_extended_curve_in": "HSE06, DD-r²SCAN and r²SCAN", "barrier_on_the_curves_eV": {"HSE06": 0.04, "DD-r²SCAN": 0.01, "HISS": 0.0}, "Marcus's_barrier_eV": {"HSE06": 0.06, "DD-r²SCAN": 0.0, "HISS": 0.01, "r²SCAN": 0.16}, "emitted_light_eV": {"DD-r²SCAN": 0.15}, "absorbed_light_that_frees_the_carrier_eV": {"HSE06": 1.93, "DD-r²SCAN": 2.75, "HISS": 2.66, "r²SCAN": 0.73}, "no_cross_section": "No usable electron–phonon coupling was obtained."}, "agreement_between_methods": {"the_level_lies": {"in the gap's lower half": "HSE06, DD-r²SCAN and HISS", "outside the gap": "r²SCAN"}, "the_lower_barrier_on_the_curves_is": {"the hole's": "HSE06, DD-r²SCAN, HISS and r²SCAN"}, "the_electron's_capture_is": {"inverted": "HSE06, DD-r²SCAN, HISS and r²SCAN"}, "the_hole's_capture_is": {"not inverted": "HSE06, HISS and r²SCAN", "inverted": "DD-r²SCAN"}, "range_of_λ_among_the_hybrids_as_percent_of_its_mean": 18}, "atoms_in_HSE06": {"orbital_that_takes_the_carrier": "By Löwdin's projections at x = 0.5 and one k-point, which can make like atoms differ, it has 53% on O4 (mostly p) and 29% on O8 (mostly p), and 5% on the half of the atoms that is furthest from the defect.", "bonds_and_near_distances_that_change_most_Å_from_+1_to_0": ["O4–O8 2.36 → 2.80", "O4–Ga1 2.067 → 1.880", "O8–Ga3 2.078 → 1.915", "O4–Sr1 2.394 → 2.285", "Ga2–O4 1.887 → 1.796", "O7–Sr1 2.867 → 2.946", "Ga1–O10 1.987 → 2.064"], "columns": "atom | place at x = 0, in Å from the defect's middle | move to x = 1, in Å | moments at x = 0 and 1, in μB | Bader charges likewise", "nearest_atoms": ["Sr1 | 0.00 0.00 0.00 | -0.04 0.04 0.05 | 0.04 0.02 | 1.61 1.59", "O1 | -2.25 0.00 -0.03 | -0.04 0.00 -0.01 | 0.00 0.00 | -1.37 -1.37", "O2 | 2.07 0.00 1.12 | -0.01 0.01 0.02 | 0.00 0.00 | -1.37 -1.37", "O3 | 0.63 2.00 -1.14 | 0.00 0.00 0.00 | 0.61 0.62 | -0.95 -0.94", "O4 | 0.65 -2.00 -1.14 | -0.16 0.09 0.12 | 0.57 0.00 | -0.98 -1.36", "O5 | -0.16 -1.70 1.74 | -0.01 0.01 0.04 | 0.01 0.01 | -1.35 -1.35", "O6 | -0.17 1.71 1.74 | 0.01 0.04 0.04 | 0.01 0.00 | -1.35 -1.35", "O7 | -1.06 0.00 -2.67 | -0.03 0.01 -0.04 | 0.01 0.01 | -1.33 -1.34", "Ga1 | -0.04 -3.19 0.41 | -0.01 0.07 -0.08 | 0.01 0.00 | 2.04 2.05", "Ga2 | -0.16 -1.61 -2.80 | 0.02 0.00 0.13 | 0.01 0.00 | 1.97 1.96", "O9 | 2.63 2.99 -2.01 | 0.01 0.00 -0.01 | 0.29 0.28 | -1.16 -1.17", "O10 | -0.21 -4.62 1.77 | 0.00 0.02 -0.03 | 0.00 0.00 | -1.35 -1.35", "Ga3 | 3.04 -4.58 -3.26 | 0.04 0.01 0.02 | 0.01 0.00 | 2.05 2.05"]}, "curves_in_HSE06": {"columns": "x | Q in u½Å | the cell's energy in eV above its own minimum, of Sr_Ga(+1) | of Sr_Ga(0). Brackets mark a point that the curve leaves out, as one charge's electrons are changing their state there or before it, and a dash one that wasn't obtained.", "points": ["-1.57 | -4.05 | 2.640 | –", "-1.21 | -3.13 | 1.443 | –", "-0.83 | -2.16 | 0.628 | –", "-0.42 | -1.10 | 0.153 | (1.238)", "0.00 | 0.00 | 0.000 | (0.991)", "0.25 | 0.65 | 0.049 | 0.616", "0.50 | 1.29 | 0.191 | 0.276", "0.75 | 1.94 | 0.413 | 0.069", "1.00 | 2.59 | (0.647) | 0.000", "1.35 | 3.50 | (0.867) | 0.144", "1.72 | 4.45 | – | 0.608", "2.09 | 5.40 | – | 1.410", "2.46 | 6.37 | – | 2.611"]}, "host_crystal": {"primitive_cell_Å": ["0.0000 3.0398 0.0000", "-1.3888 0.0000 5.6410", "6.1283 -1.5199 0.0022"], "supercell_matrix": [[-2, -2, -1], [-4, 1, 0], [1, -1, -2]], "nearest_image_Å": 12.6, "means_over_directions_in_r²SCAN": {"optical_permittivity": 3.78, "static_permittivity": 11.0, "mean_longitudinal_optical_phonon_meV": 80}, "masses_of_one_band_and_valley_in_HSE06": {"electron": {"density_of_states": 0.27, "harmonic_mean": 0.27}, "hole": {"density_of_states": 3.7, "harmonic_mean": 3.6}}}, "notes_on_the_results": {"notes_with_values_in_HSE06_unless_they_name_another_method": ["The search for starts, in HSE06 or r²SCAN, met a state well under its own lowest Sr_Ga(+1), at this charge or another, in which the host had rearranged further or another defect had formed. That state wasn't taken as a start.", "This Sr_Ga(0) lies 0.02 eV above the lowest that was found at that charge. The level between the two charges' lowest states is at 0.62 eV from the valence band's edge.", "The search for starts, in HSE06 or r²SCAN, met a state well under its own lowest Sr_Ga(0), at this charge or another, in which the host had rearranged further or another defect had formed. That state wasn't taken as a start.", "In HSE06 the carrier changes its orbital on the defect between the minima. The curves keep to one orbital, so barriers beyond that change are less sure.", "In HISS an atom ended over 0.25 Å from its start, so the values are for another structure than HSE06's.", "In r²SCAN the level lies outside the gap, so one of the two charges would give up its carrier to a band."]}, "run_times": ["HSE06 relaxation and search for lower electronic states in our DFT code, 3 runs (170 atoms): 29 to 47 s each on one H100.", "HSE06 in our DFT code: both charges' relaxations, the points of both curves, and the searches for lower electronic states (170 atoms): 255 s on one H100.", "HSE06 relaxation of the perfect supercell, and band edges in the primitive cell, in our DFT code (170 atoms): 19 s on one H200.", "HSE06 electron–phonon couplings with the band edges in our DFT code (170 atoms): 224 s on one H100.", "DD-r²SCAN in our DFT code: both charges' relaxations, the points of both curves, and the searches for lower electronic states (170 atoms): 412 s on one H100.", "DD-r²SCAN relaxation of the perfect supercell, and band edges in the primitive cell, in our DFT code (170 atoms): 17 s on one H200.", "HISS in our DFT code: both charges' relaxations, the points of both curves, and the searches for lower electronic states (170 atoms): 459 s on one H100.", "HISS relaxation of the perfect supercell, and band edges in the primitive cell, in our DFT code (170 atoms): 51 s on one H200.", "r²SCAN in our DFT code: both charges' relaxations, the points of both curves, and the searches for lower electronic states (170 atoms): 1,413 s on 32 vCPUs (AMD EPYC 9755).", "r²SCAN relaxation of the perfect supercell, and band edges in the primitive cell, in our DFT code (170 atoms): 20 s on 32 vCPUs (AMD EPYC)."]}